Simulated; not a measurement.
{"formula": "KCeBe2H8", "space_group": "R-3m", "property": "effective masses", "method": {"name": "r²SCAN without spin–orbit coupling or phonons, as the bare bands' conductivity masses, averaged over each edge's carriers at 300 K", "program": "The DFT code and BoltzTraP2 26.3.1"}, "notes": ["A carrier's mass is the harmonic mean over directions.", "The distance to the next band is the least at one k-point, among the states within 0.1 eV of the edge.", "The masses are averaged over magnetic domains.", "The moments are held in their order, which a real crystal may have lost at 300 K. Another order, even of nearly the same energy, can halve or double a heavy mass.", "Values are capped at 50 mₑ. A heavier mass is only rough, and the interpolation's noise can make it far too light.", "The remaining notes are on the crystal's structure and ground state.", "r²SCAN leaves the 4f electron of trivalent Ce at the Fermi level, which can make an insulator a metal. A partly filled 4f shell has several states in r²SCAN, and a calculation can end in one that is up to 0.1 eV per atom above the lowest.", "r²SCAN can choose the wrong magnetic order, or give one to a crystal that really has none."], "caution": "Some of these results are doubtful; see the notes after them.", "values": {"electron_mass_mₑ": "over 50", "electron_masses_by_direction_mₑ": {"in the ab plane": "over 50", "along c": "over 50"}, "electron_density_of_states_mass_mₑ": 38, "effective_density_of_conduction_states_at_300_K_per_cm3": 5.8e+21, "distance_to_the_next_conduction_band_of_its_spin_eV": 0.0, "hole_mass_mₑ": 11, "hole_masses_by_direction_mₑ": {"in the ab plane": 7.4, "along c": "over 50"}, "hole_density_of_states_mass_mₑ": 9.0, "effective_density_of_valence_states_at_300_K_per_cm3": 6.7e+20, "distance_to_the_next_valence_band_of_its_spin_eV": 2.28}, "structure": {"cell": {"a": 4.684, "c": 20.986}, "sites": [["K", "3a", 0, 0, 0], ["Ce", "3b", 0, 0, 0.5], ["Be", "6c", 0, 0, 0.2365], ["H", "6c", 0, 0, 0.1654], ["H", "18h", 0.1674, 0.8326, 0.4101]], "relaxed_in": "r²SCAN", "starting_structure": "a calculated one from the Alexandria database"}, "ground_state": {"method": "r²SCAN", "program": "dft", "energy_above_hull_meV_per_atom": 0, "magnetic_order": "antiferromagnetic", "kind_of_order_is_decided_in_this_method": false}, "notes_on_the_results": {"notes": ["Electrons: 55 mₑ in the ab plane and 2700 along c, with a harmonic mean of 81. Their density-of-states mass, with all bands and valleys, is 37.5 mₑ. At the edge's own wavevector, the next band of its spin lies 0.07 eV higher. Among the states within 0.1 eV of the edge, that vertical distance falls to zero.", "Holes: 7.43 mₑ in the ab plane and 3300 along c, with a harmonic mean of 11.1. Their density-of-states mass, with all bands and valleys, is 8.98 mₑ. At the edge's own wavevector, the next band of its spin lies 2.56 eV lower. Among the states within 0.1 eV of the edge, that vertical distance falls to about 2.28 eV.", "The gap of these bands, 0.89 eV, is well under HSE06's, 3.22, so their edges may be other states than the real ones, or have other shapes.", "The conduction band may be cerium's 4f, which r²SCAN misplaces.", "The magnetic cell is twice as large as the crystal's primitive cell. That folds the bands, so the next band can be the same one, brought from another wavevector.", "The interpolation failed our checks on a uniform k-mesh of 200 points, so these masses are from one of 588, with any finer points near the band edges.", "A check of the slopes at some points suggests that the interpolation makes the electrons about 11% too heavy.", "The remaining notes are on the crystal's structure and ground state.", "The magnetic order is undecided, since the states that were compared may fill their orbitals differently.", "Beside the open 4f shell of trivalent Ce, the gap in r²SCAN usually opens at the 4f levels, and one of this size was typically a third of HSE06's in our tests."], "on_the_method": {"known_error": "We have no test on magnets or on bands as narrow as its electrons' and holes', whose masses depend strongly on the functional, and whose real carriers often hop as small polarons."}}, "run_times": {"this_property": ["r²SCAN single point with band energies, 8 runs (24 atoms, 162 k-points, spin-polarised): from 29 s (bands at 81 k-points) to 2.1 min (bands at 320 k-points) on 16 vCPUs (Intel Xeon), summing to 8.2 min.", "BoltzTraP2, band interpolation and Boltzmann transport, 2 runs (24 atoms, 12 bands): 6 s (99 irreducible k-points) and 7 s (460 irreducible k-points) on 4 vCPUs (AMD EPYC).", "Together these used 2.2 vCPU-hours."]}}